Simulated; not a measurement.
{"formula": "MgAl2O4", "space_group": "Fd-3m", "property": "the gap in a hybrid made for molecules, with unscreened exchange at long range", "method": {"name": "a long-range corrected hybrid, starting from the crystal as relaxed in r²SCAN", "program": "dft", "settings": {"hybrid": "CAM-B3LYP"}, "run_in": "CAM-B3LYP", "as_run": ["The DFT code calculated the crystal as relaxed in r²SCAN, with no atom moved, in CAM-B3LYP, which has 19% exact exchange at short range and 65% at long range, with parameters fitted to molecules."], "in_general": "CAM-B3LYP (Yanai et al., 2004) and LC-ωPBE (Vydrov and Scuseria, 2006) lack a crystal's screening. Spin–orbit coupling and zero-point motion are left out. Allowing for those, in our tests CAM-B3LYP's gaps were 1 to 3 eV too wide in semiconductors and main-group oxides, and LC-ωPBE's 4 to 5, reaching 5 and 7 with partly filled d shells. CAM-B3LYP was within about 1 eV in alkali halides and alkaline-earth fluorides. The DFT code gives the levels and the moments. Our own scripts find the band edges, taking levels between the k-mesh's points from a like hybrid of shorter range."}, "notes": ["The DFT code calculated the crystal as relaxed in r²SCAN, with no atom moved, in CAM-B3LYP, which has 19% exact exchange at short range and 65% at long range, with parameters fitted to molecules."], "structure": {"origin_choice": 2, "cell": {"a": 8.084}, "sites": [["Mg", "8a", 0.125, 0.125, 0.125], ["Al", "16d", 0.5, 0.5, 0.5], ["O", "32e", 0.2636, 0.2636, 0.2636]], "relaxed_in": "r²SCAN", "starting_structure": "a measured one from the Crystallography Open Database"}, "values": {"band_gap_by_CAM-B3LYP_in_eV": 10.57}, "notes_on_the_results": {"notes": ["Band gap (CAM-B3LYP): 10.57 eV, direct, at Γ. The valence bands are as high at a point near k = (0.24, 0.24, 0.05), to within 0.01 eV. r²SCAN's own gap is 6.20 eV, and its least direct gap is 6.21 eV. Here k is in the reciprocal axes of the conventional cell."]}, "run_times": {"this_calculation": ["CAM-B3LYP single point (14 atoms, 4×4×4 k-mesh): 9 s on 16 vCPUs (Intel Xeon).", "The DFT code, double-range-separated hybrid single point with band energies (14 atoms, 4×4×4 k-mesh, bands at 1 k-point): 9 s on 16 vCPUs (Intel Xeon).", "Together these used 4.8 vCPU-minutes."]}}